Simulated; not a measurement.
{"series": "A film of polar (Pca2₁) Hf₀.₅Zr₀.₅O₂ (001), 8 cation planes thick, at the polar bulk's lattice, between two like electrodes, with 1/2 H added for each outermost cation at the top face", "what_changes": "both electrodes", "about": "These values are gathered from the members' own records, and the series may have further members that aren't given here. A pair of members is compared in the methods that have both. The methods disagree on it if two put it in opposite orders, each by more than any stated margin, and it's otherwise too close to tell if one is within that margin. Signs are counted likewise. A percentage is null where the mean size is within the margin. Agreement between methods doesn't show that they're right.", "quantities": [{"quantity": "the electron barrier at the top electrode, with the polarisation pointing towards it, with HSE06's band edges, in eV", "methods_and_checks": ["Each is a shorted, periodic stack at 0 K, relaxed in r²SCAN+rVV10 in VASP from one domain, with interfaces that the learned potential PET-MAD proposed. The other methods are single points on that structure. The electrodes are strained onto the film, by amounts and in cells that can differ between members. An alloy is one ordered arrangement. A stack with an electrode of pure Fe, Co or Ni has collinear spin, and any other has no spin, even if it's magnetic. A barrier is the distance from the Fermi level to the film's band edge, extrapolated to its outermost cations along the straight line of the electrostatic potential at its middle's atoms, whose slope is the field. In a polar (001) fluorite that line is fitted with a tail from each face, which falls to 31% a plane, so its field is the one that the middle would have without the faces' distortions. The values with HSE06's edges are r²SCAN+rVV10's, moved by HSE06's shift of the edge in the film's bulk, so for one bulk their changes are r²SCAN+rVV10's own. These ideal interfaces miss our marks against measured ones, which are rough, oxidised and full of defects. Our 52 barriers with HSE06's edges are a mean of 0.6 eV (28%) off, counting three that we couldn't calculate as wholly wrong, and their changes between electrodes 0.47 eV (94%), with 71% of signs right. In GaN the Fermi level always came out too near the valence band, by up to 1.2 eV. In our own tests, HSE06 in the whole stack differed from its edges alone by a mean of 0.15 eV, and by up to 0.7 (25%). An electrode twice as thick moved two stacks' barriers by up to 0.07 eV (3%), and Quantum ESPRESSO matched VASP's PBEsol barriers to a mean of 0.01 eV (under 1%). Faces of nearly the same energy can have very different barriers, and the search can miss a lower one. Between HfO₂, Hf₀.₅Zr₀.₅O₂ and ZrO₂ on one electrode, beyond the usual shift between those films, 30% of the barriers differed by over 0.25 eV (14% of their mean), and the worst by 2.5 eV, which can reverse the change on switching. So such a difference may come from the face that was found, and not from the film or electrode."], "members": [{"member": "Mo(110)", "note": "Its cell has 79 Å², with an electrode strained by up to 3%. The film is reconstructed at the face that the polarisation points towards, which can move a barrier by several tenths of an eV.", "HSE06's edges on r²SCAN+rVV10's line-up": 2.35}, {"member": "N-ended TiN(111)", "note": "Its cell has 79 Å², with an electrode strained by up to 1%. The film is reconstructed at both faces, which can move a barrier by several tenths of an eV. It has doubts on a distorted electrode.", "HSE06's edges on r²SCAN+rVV10's line-up": 4.35}, {"member": "O-ended IrO₂(100)", "note": "Its cell has 79 Å², with an electrode strained by up to 5%. The film is reconstructed at both faces, which can move a barrier by several tenths of an eV. It has doubts on a distorted electrode.", "HSE06's edges on r²SCAN+rVV10's line-up": 2.67}, {"member": "O-ended RuO₂(100)", "note": "Its cell has 79 Å², with an electrode strained by up to 4%. The film is reconstructed at both faces, which can move a barrier by several tenths of an eV. It has doubts on a distorted electrode and spin.", "HSE06's edges on r²SCAN+rVV10's line-up": 2.66}, {"member": "RuAl(110)", "note": "Its cell has 79 Å², with an electrode strained by up to 3%. The film is reconstructed at the face that the polarisation points towards, which can move a barrier by several tenths of an eV. It has doubts on the k-mesh.", "HSE06's edges on r²SCAN+rVV10's line-up": 2.32}, {"member": "Si-ended CoSi₂(001)", "note": "Its cell has 26 Å², with an electrode strained by up to 5%.", "HSE06's edges on r²SCAN+rVV10's line-up": 1.4}, {"member": "Ta-ended TaN(111)", "note": "Its cell has 79 Å², with an electrode strained by up to 3%. It has doubts on a distorted electrode.", "HSE06's edges on r²SCAN+rVV10's line-up": 1.37}, {"member": "Ti-ended TiN(111)", "note": "Its cell has 79 Å², with an electrode strained by up to 1%. The film is reconstructed at the face that the polarisation points towards, which can move a barrier by several tenths of an eV. It has doubts on spin.", "HSE06's edges on r²SCAN+rVV10's line-up": 1.89}, {"member": "W(110)", "note": "Its cell has 79 Å², with an electrode strained by up to 2%. It has doubts on the k-mesh.", "HSE06's edges on r²SCAN+rVV10's line-up": 2.28}]}, {"quantity": "the electron barrier at the top electrode, with the polarisation pointing towards it, in eV", "methods_and_checks": ["Each is a shorted, periodic stack at 0 K, relaxed in r²SCAN+rVV10 in VASP from one domain, with interfaces that the learned potential PET-MAD proposed. The other methods are single points on that structure. The electrodes are strained onto the film, by amounts and in cells that can differ between members. An alloy is one ordered arrangement. A stack with an electrode of pure Fe, Co or Ni has collinear spin, and any other has no spin, even if it's magnetic. A barrier is the distance from the Fermi level to the film's band edge, extrapolated to its outermost cations along the straight line of the electrostatic potential at its middle's atoms, whose slope is the field. In a polar (001) fluorite that line is fitted with a tail from each face, which falls to 31% a plane, so its field is the one that the middle would have without the faces' distortions. These ideal interfaces miss our marks against measured ones, which are rough, oxidised and full of defects. Our 52 barriers with HSE06's edges are a mean of 0.6 eV (28%) off, counting three that we couldn't calculate as wholly wrong, and their changes between electrodes 0.47 eV (94%), with 71% of signs right. In GaN the Fermi level always came out too near the valence band, by up to 1.2 eV. In our own tests, HSE06 in the whole stack differed from its edges alone by a mean of 0.15 eV, and by up to 0.7 (25%). An electrode twice as thick moved two stacks' barriers by up to 0.07 eV (3%), and Quantum ESPRESSO matched VASP's PBEsol barriers to a mean of 0.01 eV (under 1%). Faces of nearly the same energy can have very different barriers, and the search can miss a lower one. Between HfO₂, Hf₀.₅Zr₀.₅O₂ and ZrO₂ on one electrode, beyond the usual shift between those films, 30% of the barriers differed by over 0.25 eV (14% of their mean), and the worst by 2.5 eV, which can reverse the change on switching. So such a difference may come from the face that was found, and not from the film or electrode."], "members": [{"member": "Mo(110)", "note": "Its cell has 79 Å², with an electrode strained by up to 3%. The film is reconstructed at the face that the polarisation points towards, which can move a barrier by several tenths of an eV.", "r²SCAN+rVV10": 1.93, "PBEsol": 1.68, "LDA": 1.62, "RPBE": 1.74, "TASK": 2.27}, {"member": "N-ended TiN(111)", "note": "Its cell has 79 Å², with an electrode strained by up to 1%. The film is reconstructed at both faces, which can move a barrier by several tenths of an eV. It has doubts on a distorted electrode.", "r²SCAN+rVV10": 3.93, "PBEsol": 3.58, "LDA": 3.54, "RPBE": 3.64, "TASK": 4.39}, {"member": "O-ended IrO₂(100)", "note": "Its cell has 79 Å², with an electrode strained by up to 5%. The film is reconstructed at both faces, which can move a barrier by several tenths of an eV. It has doubts on a distorted electrode.", "r²SCAN+rVV10": 2.24, "PBEsol": 1.83, "LDA": 1.79, "RPBE": 1.94, "TASK": 2.73}, {"member": "O-ended RuO₂(100)", "note": "Its cell has 79 Å², with an electrode strained by up to 4%. The film is reconstructed at both faces, which can move a barrier by several tenths of an eV. It has doubts on a distorted electrode and spin.", "r²SCAN+rVV10": 2.24, "PBEsol": 1.89, "LDA": 1.85, "RPBE": 2.0, "TASK": 2.66}, {"member": "RuAl(110)", "note": "Its cell has 79 Å², with an electrode strained by up to 3%. The film is reconstructed at the face that the polarisation points towards, which can move a barrier by several tenths of an eV. It has doubts on the k-mesh.", "r²SCAN+rVV10": 1.9, "PBEsol": 1.67, "LDA": 1.61, "RPBE": 1.73, "TASK": 2.25}, {"member": "Si-ended CoSi₂(001)", "note": "Its cell has 26 Å², with an electrode strained by up to 5%.", "r²SCAN+rVV10": 0.98, "PBEsol": 0.83, "LDA": 0.79, "RPBE": 0.87, "TASK": 1.25}, {"member": "Ta-ended TaN(111)", "note": "Its cell has 79 Å², with an electrode strained by up to 3%. It has doubts on a distorted electrode.", "r²SCAN+rVV10": 0.95, "PBEsol": 0.87, "LDA": 0.83, "RPBE": 0.87, "TASK": 1.07}, {"member": "Ti-ended TiN(111)", "note": "Its cell has 79 Å², with an electrode strained by up to 1%. The film is reconstructed at the face that the polarisation points towards, which can move a barrier by several tenths of an eV. It has doubts on spin.", "r²SCAN+rVV10": 1.47, "PBEsol": 1.27, "LDA": 1.24, "RPBE": 1.33, "TASK": 1.74}, {"member": "W(110)", "note": "Its cell has 79 Å², with an electrode strained by up to 2%. It has doubts on the k-mesh.", "r²SCAN+rVV10": 1.86, "PBEsol": 1.61, "LDA": 1.54, "RPBE": 1.67, "TASK": 2.22}], "agreement": {"margin": 0.05, "all methods": {"on_each_member's_sign": {"agree": 9, "disagree": 0}, "on_each_pair's_order": {"agree": 31, "disagree": 1, "too_close_to_tell": 4}}, "PBEsol against r²SCAN+rVV10": {"on_each_member's_sign": {"agree": 9, "disagree": 0}, "on_each_pair's_order": {"agree": 32, "disagree": 0, "too_close_to_tell": 4}, "mean_difference": -0.252, "mean_absolute_difference_as_percent_of_the_mean_size": 13.0, "mean_absolute_difference_in_changes_between_members_as_percent_of_their_mean_size": 12.9}, "LDA against r²SCAN+rVV10": {"on_each_member's_sign": {"agree": 9, "disagree": 0}, "on_each_pair's_order": {"agree": 32, "disagree": 0, "too_close_to_tell": 4}, "mean_difference": -0.299, "mean_absolute_difference_as_percent_of_the_mean_size": 15.4, "mean_absolute_difference_in_changes_between_members_as_percent_of_their_mean_size": 13.1}, "RPBE against r²SCAN+rVV10": {"on_each_member's_sign": {"agree": 9, "disagree": 0}, "on_each_pair's_order": {"agree": 32, "disagree": 0, "too_close_to_tell": 4}, "mean_difference": -0.19, "mean_absolute_difference_as_percent_of_the_mean_size": 9.8, "mean_absolute_difference_in_changes_between_members_as_percent_of_their_mean_size": 9.5}, "TASK against r²SCAN+rVV10": {"on_each_member's_sign": {"agree": 9, "disagree": 0}, "on_each_pair's_order": {"agree": 31, "disagree": 0, "too_close_to_tell": 5}, "mean_difference": 0.342, "mean_absolute_difference_as_percent_of_the_mean_size": 17.6, "mean_absolute_difference_in_changes_between_members_as_percent_of_their_mean_size": 13.7}}}, {"quantity": "the electron barrier at the top electrode, with the polarisation pointing away from it, with HSE06's band edges, in eV", "methods_and_checks": ["Each is a shorted, periodic stack at 0 K, relaxed in r²SCAN+rVV10 in VASP from one domain, with interfaces that the learned potential PET-MAD proposed. The other methods are single points on that structure. The electrodes are strained onto the film, by amounts and in cells that can differ between members. An alloy is one ordered arrangement. A stack with an electrode of pure Fe, Co or Ni has collinear spin, and any other has no spin, even if it's magnetic. A barrier is the distance from the Fermi level to the film's band edge, extrapolated to its outermost cations along the straight line of the electrostatic potential at its middle's atoms, whose slope is the field. In a polar (001) fluorite that line is fitted with a tail from each face, which falls to 31% a plane, so its field is the one that the middle would have without the faces' distortions. The values with HSE06's edges are r²SCAN+rVV10's, moved by HSE06's shift of the edge in the film's bulk, so for one bulk their changes are r²SCAN+rVV10's own. These ideal interfaces miss our marks against measured ones, which are rough, oxidised and full of defects. Our 52 barriers with HSE06's edges are a mean of 0.6 eV (28%) off, counting three that we couldn't calculate as wholly wrong, and their changes between electrodes 0.47 eV (94%), with 71% of signs right. In GaN the Fermi level always came out too near the valence band, by up to 1.2 eV. In our own tests, HSE06 in the whole stack differed from its edges alone by a mean of 0.15 eV, and by up to 0.7 (25%). An electrode twice as thick moved two stacks' barriers by up to 0.07 eV (3%), and Quantum ESPRESSO matched VASP's PBEsol barriers to a mean of 0.01 eV (under 1%). Faces of nearly the same energy can have very different barriers, and the search can miss a lower one. Between HfO₂, Hf₀.₅Zr₀.₅O₂ and ZrO₂ on one electrode, beyond the usual shift between those films, 30% of the barriers differed by over 0.25 eV (14% of their mean), and the worst by 2.5 eV, which can reverse the change on switching. So such a difference may come from the face that was found, and not from the film or electrode."], "members": [{"member": "Mo(110)", "note": "Its cell has 79 Å², with an electrode strained by up to 3%. The film is reconstructed at the face that the polarisation points towards, which can move a barrier by several tenths of an eV.", "HSE06's edges on r²SCAN+rVV10's line-up": 1.93}, {"member": "N-ended TiN(111)", "note": "Its cell has 79 Å², with an electrode strained by up to 1%. The film is reconstructed at both faces, which can move a barrier by several tenths of an eV. It has doubts on a distorted electrode.", "HSE06's edges on r²SCAN+rVV10's line-up": 2.45}, {"member": "O-ended IrO₂(100)", "note": "Its cell has 79 Å², with an electrode strained by up to 5%. The film is reconstructed at both faces, which can move a barrier by several tenths of an eV. It has doubts on a distorted electrode.", "HSE06's edges on r²SCAN+rVV10's line-up": 3.38}, {"member": "O-ended RuO₂(100)", "note": "Its cell has 79 Å², with an electrode strained by up to 4%. The film is reconstructed at both faces, which can move a barrier by several tenths of an eV. It has doubts on a distorted electrode and spin.", "HSE06's edges on r²SCAN+rVV10's line-up": 3.55}, {"member": "RuAl(110)", "note": "Its cell has 79 Å², with an electrode strained by up to 3%. The film is reconstructed at the face that the polarisation points towards, which can move a barrier by several tenths of an eV. It has doubts on the k-mesh.", "HSE06's edges on r²SCAN+rVV10's line-up": 1.9}, {"member": "Si-ended CoSi₂(001)", "note": "Its cell has 26 Å², with an electrode strained by up to 5%.", "HSE06's edges on r²SCAN+rVV10's line-up": 1.81}, {"member": "Ta-ended TaN(111)", "note": "Its cell has 79 Å², with an electrode strained by up to 3%. It has doubts on a distorted electrode.", "HSE06's edges on r²SCAN+rVV10's line-up": 1.33}, {"member": "Ti-ended TiN(111)", "note": "Its cell has 79 Å², with an electrode strained by up to 1%. The film is reconstructed at the face that the polarisation points towards, which can move a barrier by several tenths of an eV. It has doubts on spin.", "HSE06's edges on r²SCAN+rVV10's line-up": 1.43}, {"member": "W(110)", "note": "Its cell has 79 Å², with an electrode strained by up to 2%. It has doubts on the k-mesh.", "HSE06's edges on r²SCAN+rVV10's line-up": 2.19}]}, {"quantity": "the electron barrier at the top electrode, with the polarisation pointing away from it, in eV", "methods_and_checks": ["Each is a shorted, periodic stack at 0 K, relaxed in r²SCAN+rVV10 in VASP from one domain, with interfaces that the learned potential PET-MAD proposed. The other methods are single points on that structure. The electrodes are strained onto the film, by amounts and in cells that can differ between members. An alloy is one ordered arrangement. A stack with an electrode of pure Fe, Co or Ni has collinear spin, and any other has no spin, even if it's magnetic. A barrier is the distance from the Fermi level to the film's band edge, extrapolated to its outermost cations along the straight line of the electrostatic potential at its middle's atoms, whose slope is the field. In a polar (001) fluorite that line is fitted with a tail from each face, which falls to 31% a plane, so its field is the one that the middle would have without the faces' distortions. These ideal interfaces miss our marks against measured ones, which are rough, oxidised and full of defects. Our 52 barriers with HSE06's edges are a mean of 0.6 eV (28%) off, counting three that we couldn't calculate as wholly wrong, and their changes between electrodes 0.47 eV (94%), with 71% of signs right. In GaN the Fermi level always came out too near the valence band, by up to 1.2 eV. In our own tests, HSE06 in the whole stack differed from its edges alone by a mean of 0.15 eV, and by up to 0.7 (25%). An electrode twice as thick moved two stacks' barriers by up to 0.07 eV (3%), and Quantum ESPRESSO matched VASP's PBEsol barriers to a mean of 0.01 eV (under 1%). Faces of nearly the same energy can have very different barriers, and the search can miss a lower one. Between HfO₂, Hf₀.₅Zr₀.₅O₂ and ZrO₂ on one electrode, beyond the usual shift between those films, 30% of the barriers differed by over 0.25 eV (14% of their mean), and the worst by 2.5 eV, which can reverse the change on switching. So such a difference may come from the face that was found, and not from the film or electrode."], "members": [{"member": "Mo(110)", "note": "Its cell has 79 Å², with an electrode strained by up to 3%. The film is reconstructed at the face that the polarisation points towards, which can move a barrier by several tenths of an eV.", "r²SCAN+rVV10": 1.51, "PBEsol": 1.28, "LDA": 1.22, "RPBE": 1.33, "TASK": 1.81}, {"member": "N-ended TiN(111)", "note": "Its cell has 79 Å², with an electrode strained by up to 1%. The film is reconstructed at both faces, which can move a barrier by several tenths of an eV. It has doubts on a distorted electrode.", "r²SCAN+rVV10": 2.03, "PBEsol": 1.78, "LDA": 1.73, "RPBE": 1.82, "TASK": 2.4}, {"member": "O-ended IrO₂(100)", "note": "Its cell has 79 Å², with an electrode strained by up to 5%. The film is reconstructed at both faces, which can move a barrier by several tenths of an eV. It has doubts on a distorted electrode.", "r²SCAN+rVV10": 2.96, "PBEsol": 2.48, "LDA": 2.43, "RPBE": 2.58, "TASK": 3.51}, {"member": "O-ended RuO₂(100)", "note": "Its cell has 79 Å², with an electrode strained by up to 4%. The film is reconstructed at both faces, which can move a barrier by several tenths of an eV. It has doubts on a distorted electrode and spin.", "r²SCAN+rVV10": 3.12, "PBEsol": 2.65, "LDA": 2.61, "RPBE": 2.78, "TASK": 3.64}, {"member": "RuAl(110)", "note": "Its cell has 79 Å², with an electrode strained by up to 3%. The film is reconstructed at the face that the polarisation points towards, which can move a barrier by several tenths of an eV. It has doubts on the k-mesh.", "r²SCAN+rVV10": 1.48, "PBEsol": 1.3, "LDA": 1.21, "RPBE": 1.31, "TASK": 1.81}, {"member": "Si-ended CoSi₂(001)", "note": "Its cell has 26 Å², with an electrode strained by up to 5%.", "r²SCAN+rVV10": 1.39, "PBEsol": 1.13, "LDA": 1.05, "RPBE": 1.21, "TASK": 1.76}, {"member": "Ta-ended TaN(111)", "note": "Its cell has 79 Å², with an electrode strained by up to 3%. It has doubts on a distorted electrode.", "r²SCAN+rVV10": 0.91, "PBEsol": 0.75, "LDA": 0.71, "RPBE": 0.78, "TASK": 1.13}, {"member": "Ti-ended TiN(111)", "note": "Its cell has 79 Å², with an electrode strained by up to 1%. The film is reconstructed at the face that the polarisation points towards, which can move a barrier by several tenths of an eV. It has doubts on spin.", "r²SCAN+rVV10": 1.0, "PBEsol": 0.86, "LDA": 0.84, "RPBE": 0.89, "TASK": 1.19}, {"member": "W(110)", "note": "Its cell has 79 Å², with an electrode strained by up to 2%. It has doubts on the k-mesh.", "r²SCAN+rVV10": 1.77, "PBEsol": 1.5, "LDA": 1.45, "RPBE": 1.57, "TASK": 2.12}], "agreement": {"margin": 0.05, "all methods": {"on_each_member's_sign": {"agree": 9, "disagree": 0}, "on_each_pair's_order": {"agree": 33, "disagree": 0, "too_close_to_tell": 3}}, "PBEsol against r²SCAN+rVV10": {"on_each_member's_sign": {"agree": 9, "disagree": 0}, "on_each_pair's_order": {"agree": 35, "disagree": 0, "too_close_to_tell": 1}, "mean_difference": -0.271, "mean_absolute_difference_as_percent_of_the_mean_size": 15.1, "mean_absolute_difference_in_changes_between_members_as_percent_of_their_mean_size": 15.3}, "LDA against r²SCAN+rVV10": {"on_each_member's_sign": {"agree": 9, "disagree": 0}, "on_each_pair's_order": {"agree": 35, "disagree": 0, "too_close_to_tell": 1}, "mean_difference": -0.324, "mean_absolute_difference_as_percent_of_the_mean_size": 18.1, "mean_absolute_difference_in_changes_between_members_as_percent_of_their_mean_size": 15.8}, "RPBE against r²SCAN+rVV10": {"on_each_member's_sign": {"agree": 9, "disagree": 0}, "on_each_pair's_order": {"agree": 35, "disagree": 0, "too_close_to_tell": 1}, "mean_difference": -0.211, "mean_absolute_difference_as_percent_of_the_mean_size": 11.8, "mean_absolute_difference_in_changes_between_members_as_percent_of_their_mean_size": 11.1}, "TASK against r²SCAN+rVV10": {"on_each_member's_sign": {"agree": 9, "disagree": 0}, "on_each_pair's_order": {"agree": 33, "disagree": 0, "too_close_to_tell": 3}, "mean_difference": 0.356, "mean_absolute_difference_as_percent_of_the_mean_size": 19.8, "mean_absolute_difference_in_changes_between_members_as_percent_of_their_mean_size": 15.5}}}, {"quantity": "the upward polarisation in the film's middle, as a share of the bulk's at the same strain, after relaxing from the upward state", "methods_and_checks": ["Each is a shorted, periodic stack at 0 K, relaxed in r²SCAN+rVV10 in VASP from one domain, with interfaces that the learned potential PET-MAD proposed. The other methods are single points on that structure. The electrodes are strained onto the film, by amounts and in cells that can differ between members. An alloy is one ordered arrangement. A stack with an electrode of pure Fe, Co or Ni has collinear spin, and any other has no spin, even if it's magnetic. The barriers' changes on switching also miss our mark. Eight are a mean of 0.7 eV (130%) from measured ones, which is worse than guessing no change. SrRuO₃'s screening length on BaTiO₃ is 2.1 and 3.4 times two measured ones. An electrode twice as thick moved two stacks' changes by 0.05 eV (14 and 10%). Faces of nearly the same energy can have very different barriers, and the search can miss a lower one. Between HfO₂, Hf₀.₅Zr₀.₅O₂ and ZrO₂ on one electrode, beyond the usual shift between those films, 30% of the barriers differed by over 0.25 eV (14% of their mean), and the worst by 2.5 eV, which can reverse the change on switching. So such a difference may come from the face that was found, and not from the film or electrode."], "members": [{"member": "Mo(110)", "note": "Its cell has 79 Å², with an electrode strained by up to 3%. The film is reconstructed at the face that the polarisation points towards, which can move a barrier by several tenths of an eV.", "r²SCAN+rVV10": 1.04}, {"member": "N-ended TiN(111)", "note": "Its cell has 79 Å², with an electrode strained by up to 1%. The film is reconstructed at both faces, which can move a barrier by several tenths of an eV. It has doubts on a distorted electrode.", "r²SCAN+rVV10": 1.21}, {"member": "O-ended IrO₂(100)", "note": "Its cell has 79 Å², with an electrode strained by up to 5%. The film is reconstructed at both faces, which can move a barrier by several tenths of an eV. It has doubts on a distorted electrode.", "r²SCAN+rVV10": 0.7}, {"member": "O-ended RuO₂(100)", "note": "Its cell has 79 Å², with an electrode strained by up to 4%. The film is reconstructed at both faces, which can move a barrier by several tenths of an eV. It has doubts on a distorted electrode and spin.", "r²SCAN+rVV10": 0.71}, {"member": "RuAl(110)", "note": "Its cell has 79 Å², with an electrode strained by up to 3%. The film is reconstructed at the face that the polarisation points towards, which can move a barrier by several tenths of an eV. It has doubts on the k-mesh.", "r²SCAN+rVV10": 1.03}, {"member": "Si-ended CoSi₂(001)", "note": "Its cell has 26 Å², with an electrode strained by up to 5%.", "r²SCAN+rVV10": 0.92}, {"member": "Ta-ended TaN(111)", "note": "Its cell has 79 Å², with an electrode strained by up to 3%. It has doubts on a distorted electrode.", "r²SCAN+rVV10": 0.97}, {"member": "Ti-ended TiN(111)", "note": "Its cell has 79 Å², with an electrode strained by up to 1%. The film is reconstructed at the face that the polarisation points towards, which can move a barrier by several tenths of an eV. It has doubts on spin.", "r²SCAN+rVV10": 1.07}, {"member": "W(110)", "note": "Its cell has 79 Å², with an electrode strained by up to 2%. It has doubts on the k-mesh.", "r²SCAN+rVV10": 1.05}]}, {"quantity": "the downward polarisation in the film's middle, as a share of the bulk's at the same strain, after relaxing from the downward state", "methods_and_checks": ["Each is a shorted, periodic stack at 0 K, relaxed in r²SCAN+rVV10 in VASP from one domain, with interfaces that the learned potential PET-MAD proposed. The other methods are single points on that structure. The electrodes are strained onto the film, by amounts and in cells that can differ between members. An alloy is one ordered arrangement. A stack with an electrode of pure Fe, Co or Ni has collinear spin, and any other has no spin, even if it's magnetic. The barriers' changes on switching also miss our mark. Eight are a mean of 0.7 eV (130%) from measured ones, which is worse than guessing no change. SrRuO₃'s screening length on BaTiO₃ is 2.1 and 3.4 times two measured ones. An electrode twice as thick moved two stacks' changes by 0.05 eV (14 and 10%). Faces of nearly the same energy can have very different barriers, and the search can miss a lower one. Between HfO₂, Hf₀.₅Zr₀.₅O₂ and ZrO₂ on one electrode, beyond the usual shift between those films, 30% of the barriers differed by over 0.25 eV (14% of their mean), and the worst by 2.5 eV, which can reverse the change on switching. So such a difference may come from the face that was found, and not from the film or electrode."], "members": [{"member": "Mo(110)", "note": "Its cell has 79 Å², with an electrode strained by up to 3%. The film is reconstructed at the face that the polarisation points towards, which can move a barrier by several tenths of an eV.", "r²SCAN+rVV10": 0.99}, {"member": "N-ended TiN(111)", "note": "Its cell has 79 Å², with an electrode strained by up to 1%. The film is reconstructed at both faces, which can move a barrier by several tenths of an eV. It has doubts on a distorted electrode.", "r²SCAN+rVV10": 1.4}, {"member": "O-ended IrO₂(100)", "note": "Its cell has 79 Å², with an electrode strained by up to 5%. The film is reconstructed at both faces, which can move a barrier by several tenths of an eV. It has doubts on a distorted electrode.", "r²SCAN+rVV10": 0.71}, {"member": "O-ended RuO₂(100)", "note": "Its cell has 79 Å², with an electrode strained by up to 4%. The film is reconstructed at both faces, which can move a barrier by several tenths of an eV. It has doubts on a distorted electrode and spin.", "r²SCAN+rVV10": 0.77}, {"member": "RuAl(110)", "note": "Its cell has 79 Å², with an electrode strained by up to 3%. The film is reconstructed at the face that the polarisation points towards, which can move a barrier by several tenths of an eV. It has doubts on the k-mesh.", "r²SCAN+rVV10": 1.03}, {"member": "Si-ended CoSi₂(001)", "note": "Its cell has 26 Å², with an electrode strained by up to 5%.", "r²SCAN+rVV10": 1.02}, {"member": "Ta-ended TaN(111)", "note": "Its cell has 79 Å², with an electrode strained by up to 3%. It has doubts on a distorted electrode.", "r²SCAN+rVV10": 1.14}, {"member": "Ti-ended TiN(111)", "note": "Its cell has 79 Å², with an electrode strained by up to 1%. The film is reconstructed at the face that the polarisation points towards, which can move a barrier by several tenths of an eV. It has doubts on spin.", "r²SCAN+rVV10": 0.89}, {"member": "W(110)", "note": "Its cell has 79 Å², with an electrode strained by up to 2%. It has doubts on the k-mesh.", "r²SCAN+rVV10": 1.04}]}, {"quantity": "the top electrode's electron barrier with the polarisation pointing away from it, less that with it pointing towards it, in eV", "methods_and_checks": ["Each is a shorted, periodic stack at 0 K, relaxed in r²SCAN+rVV10 in VASP from one domain, with interfaces that the learned potential PET-MAD proposed. The other methods are single points on that structure. The electrodes are strained onto the film, by amounts and in cells that can differ between members. An alloy is one ordered arrangement. A stack with an electrode of pure Fe, Co or Ni has collinear spin, and any other has no spin, even if it's magnetic. A barrier is the distance from the Fermi level to the film's band edge, extrapolated to its outermost cations along the straight line of the electrostatic potential at its middle's atoms, whose slope is the field. In a polar (001) fluorite that line is fitted with a tail from each face, which falls to 31% a plane, so its field is the one that the middle would have without the faces' distortions. A cubic electrode on a perovskite starts from one registry in both polarities, and otherwise each polarity has its own lowest interfaces. A change in their bonding can outweigh the imperfect screening, and reverse the sign. The barriers' changes on switching also miss our mark. Eight are a mean of 0.7 eV (130%) from measured ones, which is worse than guessing no change. SrRuO₃'s screening length on BaTiO₃ is 2.1 and 3.4 times two measured ones. An electrode twice as thick moved two stacks' changes by 0.05 eV (14 and 10%). Faces of nearly the same energy can have very different barriers, and the search can miss a lower one. Between HfO₂, Hf₀.₅Zr₀.₅O₂ and ZrO₂ on one electrode, beyond the usual shift between those films, 30% of the barriers differed by over 0.25 eV (14% of their mean), and the worst by 2.5 eV, which can reverse the change on switching. So such a difference may come from the face that was found, and not from the film or electrode."], "members": [{"member": "Mo(110)", "note": "Its cell has 79 Å², with an electrode strained by up to 3%. The film is reconstructed at the face that the polarisation points towards, which can move a barrier by several tenths of an eV.", "r²SCAN+rVV10": -0.43, "PBEsol": -0.4, "LDA": -0.4, "RPBE": -0.41, "TASK": -0.46}, {"member": "N-ended TiN(111)", "note": "Its cell has 79 Å², with an electrode strained by up to 1%. The film is reconstructed at both faces, which can move a barrier by several tenths of an eV. It has doubts on a distorted electrode.", "r²SCAN+rVV10": -1.9, "PBEsol": -1.8, "LDA": -1.81, "RPBE": -1.82, "TASK": -1.99}, {"member": "O-ended IrO₂(100)", "note": "Its cell has 79 Å², with an electrode strained by up to 5%. The film is reconstructed at both faces, which can move a barrier by several tenths of an eV. It has doubts on a distorted electrode.", "r²SCAN+rVV10": 0.72, "PBEsol": 0.64, "LDA": 0.64, "RPBE": 0.64, "TASK": 0.78}, {"member": "O-ended RuO₂(100)", "note": "Its cell has 79 Å², with an electrode strained by up to 4%. The film is reconstructed at both faces, which can move a barrier by several tenths of an eV. It has doubts on a distorted electrode and spin.", "r²SCAN+rVV10": 0.89, "PBEsol": 0.75, "LDA": 0.75, "RPBE": 0.78, "TASK": 0.98}, {"member": "RuAl(110)", "note": "Its cell has 79 Å², with an electrode strained by up to 3%. The film is reconstructed at the face that the polarisation points towards, which can move a barrier by several tenths of an eV. It has doubts on the k-mesh.", "r²SCAN+rVV10": -0.42, "PBEsol": -0.37, "LDA": -0.39, "RPBE": -0.42, "TASK": -0.44}, {"member": "Si-ended CoSi₂(001)", "note": "Its cell has 26 Å², with an electrode strained by up to 5%.", "r²SCAN+rVV10": 0.41, "PBEsol": 0.3, "LDA": 0.26, "RPBE": 0.34, "TASK": 0.51}, {"member": "Ta-ended TaN(111)", "note": "Its cell has 79 Å², with an electrode strained by up to 3%. It has doubts on a distorted electrode.", "r²SCAN+rVV10": -0.04, "PBEsol": -0.12, "LDA": -0.12, "RPBE": -0.09, "TASK": 0.06}, {"member": "Ti-ended TiN(111)", "note": "Its cell has 79 Å², with an electrode strained by up to 1%. The film is reconstructed at the face that the polarisation points towards, which can move a barrier by several tenths of an eV. It has doubts on spin.", "r²SCAN+rVV10": -0.47, "PBEsol": -0.41, "LDA": -0.4, "RPBE": -0.44, "TASK": -0.55}, {"member": "W(110)", "note": "Its cell has 79 Å², with an electrode strained by up to 2%. It has doubts on the k-mesh.", "r²SCAN+rVV10": -0.09, "PBEsol": -0.11, "LDA": -0.1, "RPBE": -0.1, "TASK": -0.1}], "agreement": {"margin": 0.05, "all methods": {"on_each_member's_sign": {"agree": 8, "disagree": 1}, "on_each_pair's_order": {"agree": 32, "disagree": 0, "too_close_to_tell": 4}}, "PBEsol against r²SCAN+rVV10": {"on_each_member's_sign": {"agree": 8, "disagree": 0, "too_close_to_tell": 1}, "on_each_pair's_order": {"agree": 32, "disagree": 0, "too_close_to_tell": 4}, "mean_difference": -0.0211, "mean_absolute_difference_as_percent_of_the_mean_size": 12.5, "mean_absolute_difference_in_changes_between_members_as_percent_of_their_mean_size": 11.0}, "LDA against r²SCAN+rVV10": {"on_each_member's_sign": {"agree": 8, "disagree": 0, "too_close_to_tell": 1}, "on_each_pair's_order": {"agree": 32, "disagree": 0, "too_close_to_tell": 4}, "mean_difference": -0.0267, "mean_absolute_difference_as_percent_of_the_mean_size": 12.7, "mean_absolute_difference_in_changes_between_members_as_percent_of_their_mean_size": 11.4}, "RPBE against r²SCAN+rVV10": {"on_each_member's_sign": {"agree": 8, "disagree": 0, "too_close_to_tell": 1}, "on_each_pair's_order": {"agree": 32, "disagree": 0, "too_close_to_tell": 4}, "mean_difference": -0.0211, "mean_absolute_difference_as_percent_of_the_mean_size": 8.4, "mean_absolute_difference_in_changes_between_members_as_percent_of_their_mean_size": 7.9}, "TASK against r²SCAN+rVV10": {"on_each_member's_sign": {"agree": 8, "disagree": 0, "too_close_to_tell": 1}, "on_each_pair's_order": {"agree": 32, "disagree": 0, "too_close_to_tell": 4}, "mean_difference": 0.0133, "mean_absolute_difference_as_percent_of_the_mean_size": 10.8, "mean_absolute_difference_in_changes_between_members_as_percent_of_their_mean_size": 9.6}}}, {"quantity": "the top electrode's effective screening length, in Å", "methods_and_checks": ["Each is a shorted, periodic stack at 0 K, relaxed in r²SCAN+rVV10 in VASP from one domain, with interfaces that the learned potential PET-MAD proposed. The other methods are single points on that structure. The electrodes are strained onto the film, by amounts and in cells that can differ between members. An alloy is one ordered arrangement. A stack with an electrode of pure Fe, Co or Ni has collinear spin, and any other has no spin, even if it's magnetic. A barrier is the distance from the Fermi level to the film's band edge, extrapolated to its outermost cations along the straight line of the electrostatic potential at its middle's atoms, whose slope is the field. In a polar (001) fluorite that line is fitted with a tail from each face, which falls to 31% a plane, so its field is the one that the middle would have without the faces' distortions. The effective screening length is ε₀ times the barrier's change on switching, over the displacement field's. A cubic electrode on a perovskite starts from one registry in both polarities, and otherwise each polarity has its own lowest interfaces. A change in their bonding can outweigh the imperfect screening, and reverse the sign. The barriers' changes on switching also miss our mark. Eight are a mean of 0.7 eV (130%) from measured ones, which is worse than guessing no change. SrRuO₃'s screening length on BaTiO₃ is 2.1 and 3.4 times two measured ones. An electrode twice as thick moved two stacks' changes by 0.05 eV (14 and 10%). Faces of nearly the same energy can have very different barriers, and the search can miss a lower one. Between HfO₂, Hf₀.₅Zr₀.₅O₂ and ZrO₂ on one electrode, beyond the usual shift between those films, 30% of the barriers differed by over 0.25 eV (14% of their mean), and the worst by 2.5 eV, which can reverse the change on switching. So such a difference may come from the face that was found, and not from the film or electrode."], "members": [{"member": "Mo(110)", "note": "Its cell has 79 Å², with an electrode strained by up to 3%. The film is reconstructed at the face that the polarisation points towards, which can move a barrier by several tenths of an eV.", "r²SCAN+rVV10": -0.034}, {"member": "N-ended TiN(111)", "note": "Its cell has 79 Å², with an electrode strained by up to 1%. The film is reconstructed at both faces, which can move a barrier by several tenths of an eV. It has doubts on a distorted electrode.", "r²SCAN+rVV10": -0.111}, {"member": "O-ended IrO₂(100)", "note": "Its cell has 79 Å², with an electrode strained by up to 5%. The film is reconstructed at both faces, which can move a barrier by several tenths of an eV. It has doubts on a distorted electrode.", "r²SCAN+rVV10": 0.091}, {"member": "O-ended RuO₂(100)", "note": "Its cell has 79 Å², with an electrode strained by up to 4%. The film is reconstructed at both faces, which can move a barrier by several tenths of an eV. It has doubts on a distorted electrode and spin.", "r²SCAN+rVV10": 0.106}, {"member": "RuAl(110)", "note": "Its cell has 79 Å², with an electrode strained by up to 3%. The film is reconstructed at the face that the polarisation points towards, which can move a barrier by several tenths of an eV. It has doubts on the k-mesh.", "r²SCAN+rVV10": -0.033}, {"member": "Si-ended CoSi₂(001)", "note": "Its cell has 26 Å², with an electrode strained by up to 5%.", "r²SCAN+rVV10": 0.034}, {"member": "Ta-ended TaN(111)", "note": "Its cell has 79 Å², with an electrode strained by up to 3%. It has doubts on a distorted electrode.", "r²SCAN+rVV10": -0.003}, {"member": "Ti-ended TiN(111)", "note": "Its cell has 79 Å², with an electrode strained by up to 1%. The film is reconstructed at the face that the polarisation points towards, which can move a barrier by several tenths of an eV. It has doubts on spin.", "r²SCAN+rVV10": -0.039}, {"member": "W(110)", "note": "Its cell has 79 Å², with an electrode strained by up to 2%. It has doubts on the k-mesh.", "r²SCAN+rVV10": -0.007}]}, {"quantity": "the built-in voltage, as the top's electron barrier less the bottom's at no displacement field, in V", "methods_and_checks": ["Each is a shorted, periodic stack at 0 K, relaxed in r²SCAN+rVV10 in VASP from one domain, with interfaces that the learned potential PET-MAD proposed. The other methods are single points on that structure. The electrodes are strained onto the film, by amounts and in cells that can differ between members. An alloy is one ordered arrangement. A stack with an electrode of pure Fe, Co or Ni has collinear spin, and any other has no spin, even if it's magnetic. A barrier is the distance from the Fermi level to the film's band edge, extrapolated to its outermost cations along the straight line of the electrostatic potential at its middle's atoms, whose slope is the field. In a polar (001) fluorite that line is fitted with a tail from each face, which falls to 31% a plane, so its field is the one that the middle would have without the faces' distortions. The four built-in voltages that we checked against measurements were a mean of 1.3 V (about 190%) off, and two had the wrong sign. Faces of nearly the same energy can have very different barriers, and the search can miss a lower one. Between HfO₂, Hf₀.₅Zr₀.₅O₂ and ZrO₂ on one electrode, beyond the usual shift between those films, 30% of the barriers differed by over 0.25 eV (14% of their mean), and the worst by 2.5 eV, which can reverse the change on switching. So such a difference may come from the face that was found, and not from the film or electrode."], "members": [{"member": "Mo(110)", "note": "Its cell has 79 Å², with an electrode strained by up to 3%. The film is reconstructed at the face that the polarisation points towards, which can move a barrier by several tenths of an eV.", "r²SCAN+rVV10": 0.15, "PBEsol": 0.15, "LDA": 0.15, "RPBE": 0.14, "TASK": 0.15}, {"member": "N-ended TiN(111)", "note": "Its cell has 79 Å², with an electrode strained by up to 1%. The film is reconstructed at both faces, which can move a barrier by several tenths of an eV. It has doubts on a distorted electrode.", "r²SCAN+rVV10": -0.37, "PBEsol": -0.32, "LDA": -0.33, "RPBE": -0.33, "TASK": -0.41}, {"member": "O-ended IrO₂(100)", "note": "Its cell has 79 Å², with an electrode strained by up to 5%. The film is reconstructed at both faces, which can move a barrier by several tenths of an eV. It has doubts on a distorted electrode.", "r²SCAN+rVV10": -0.08, "PBEsol": -0.08, "LDA": -0.09, "RPBE": -0.09, "TASK": -0.08}, {"member": "O-ended RuO₂(100)", "note": "Its cell has 79 Å², with an electrode strained by up to 4%. The film is reconstructed at both faces, which can move a barrier by several tenths of an eV. It has doubts on a distorted electrode and spin.", "r²SCAN+rVV10": -0.19, "PBEsol": -0.17, "LDA": -0.16, "RPBE": -0.17, "TASK": -0.21}, {"member": "RuAl(110)", "note": "Its cell has 79 Å², with an electrode strained by up to 3%. The film is reconstructed at the face that the polarisation points towards, which can move a barrier by several tenths of an eV. It has doubts on the k-mesh.", "r²SCAN+rVV10": 0.02, "PBEsol": 0.05, "LDA": 0.04, "RPBE": 0.03, "TASK": 0.01}, {"member": "Si-ended CoSi₂(001)", "note": "Its cell has 26 Å², with an electrode strained by up to 5%.", "r²SCAN+rVV10": -0.32, "PBEsol": -0.28, "LDA": -0.27, "RPBE": -0.29, "TASK": -0.36}, {"member": "Ta-ended TaN(111)", "note": "Its cell has 79 Å², with an electrode strained by up to 3%. It has doubts on a distorted electrode.", "r²SCAN+rVV10": -0.46, "PBEsol": -0.36, "LDA": -0.35, "RPBE": -0.4, "TASK": -0.6}, {"member": "Ti-ended TiN(111)", "note": "Its cell has 79 Å², with an electrode strained by up to 1%. The film is reconstructed at the face that the polarisation points towards, which can move a barrier by several tenths of an eV. It has doubts on spin.", "r²SCAN+rVV10": 0.54, "PBEsol": 0.49, "LDA": 0.49, "RPBE": 0.51, "TASK": 0.59}, {"member": "W(110)", "note": "Its cell has 79 Å², with an electrode strained by up to 2%. It has doubts on the k-mesh.", "r²SCAN+rVV10": 0.02, "PBEsol": 0.02, "LDA": 0.02, "RPBE": 0.02, "TASK": 0.03}], "agreement": {"margin": 0.05, "all methods": {"on_each_member's_sign": {"agree": 7, "disagree": 0, "too_close_to_tell": 2}, "on_each_pair's_order": {"agree": 33, "disagree": 0, "too_close_to_tell": 3}}, "PBEsol against r²SCAN+rVV10": {"on_each_member's_sign": {"agree": 7, "disagree": 0, "too_close_to_tell": 2}, "on_each_pair's_order": {"agree": 33, "disagree": 0, "too_close_to_tell": 3}, "mean_difference": 0.0211, "mean_absolute_difference_as_percent_of_the_mean_size": 13.5, "mean_absolute_difference_in_changes_between_members_as_percent_of_their_mean_size": 13.3}, "LDA against r²SCAN+rVV10": {"on_each_member's_sign": {"agree": 7, "disagree": 0, "too_close_to_tell": 2}, "on_each_pair's_order": {"agree": 33, "disagree": 0, "too_close_to_tell": 3}, "mean_difference": 0.0211, "mean_absolute_difference_as_percent_of_the_mean_size": 14.4, "mean_absolute_difference_in_changes_between_members_as_percent_of_their_mean_size": 14.4}, "RPBE against r²SCAN+rVV10": {"on_each_member's_sign": {"agree": 7, "disagree": 0, "too_close_to_tell": 2}, "on_each_pair's_order": {"agree": 34, "disagree": 0, "too_close_to_tell": 2}, "mean_difference": 0.0122, "mean_absolute_difference_as_percent_of_the_mean_size": 9.8, "mean_absolute_difference_in_changes_between_members_as_percent_of_their_mean_size": 9.5}, "TASK against r²SCAN+rVV10": {"on_each_member's_sign": {"agree": 7, "disagree": 0, "too_close_to_tell": 2}, "on_each_pair's_order": {"agree": 34, "disagree": 0, "too_close_to_tell": 2}, "mean_difference": -0.0211, "mean_absolute_difference_as_percent_of_the_mean_size": 14.4, "mean_absolute_difference_in_changes_between_members_as_percent_of_their_mean_size": 15.7}}}, {"quantity": "the energy polarised upwards less downwards, in J/m²", "methods_and_checks": ["Each is a shorted, periodic stack at 0 K, relaxed in r²SCAN+rVV10 in VASP from one domain, with interfaces that the learned potential PET-MAD proposed. The other methods are single points on that structure. The electrodes are strained onto the film, by amounts and in cells that can differ between members. An alloy is one ordered arrangement. A stack with an electrode of pure Fe, Co or Ni has collinear spin, and any other has no spin, even if it's magnetic. These energies have no measured values to be checked against. Faces of nearly the same energy can have very different barriers, and the search can miss a lower one. Between HfO₂, Hf₀.₅Zr₀.₅O₂ and ZrO₂ on one electrode, beyond the usual shift between those films, 30% of the barriers differed by over 0.25 eV (14% of their mean), and the worst by 2.5 eV, which can reverse the change on switching. So such a difference may come from the face that was found, and not from the film or electrode."], "members": [{"member": "Mo(110)", "note": "Its cell has 79 Å², with an electrode strained by up to 3%. The film is reconstructed at the face that the polarisation points towards, which can move a barrier by several tenths of an eV.", "r²SCAN+rVV10": -0.2, "PBEsol": -0.17, "LDA": -0.16, "RPBE": -0.2}, {"member": "N-ended TiN(111)", "note": "Its cell has 79 Å², with an electrode strained by up to 1%. The film is reconstructed at both faces, which can move a barrier by several tenths of an eV. It has doubts on a distorted electrode.", "r²SCAN+rVV10": 0.42, "PBEsol": 0.36, "LDA": 0.35, "RPBE": 0.38}, {"member": "O-ended IrO₂(100)", "note": "Its cell has 79 Å², with an electrode strained by up to 5%. The film is reconstructed at both faces, which can move a barrier by several tenths of an eV. It has doubts on a distorted electrode.", "r²SCAN+rVV10": 0.42, "PBEsol": 0.36, "LDA": 0.41, "RPBE": 0.27}, {"member": "O-ended RuO₂(100)", "note": "Its cell has 79 Å², with an electrode strained by up to 4%. The film is reconstructed at both faces, which can move a barrier by several tenths of an eV. It has doubts on a distorted electrode and spin.", "r²SCAN+rVV10": 0.35, "PBEsol": 0.33, "LDA": 0.36, "RPBE": 0.27}, {"member": "RuAl(110)", "note": "Its cell has 79 Å², with an electrode strained by up to 3%. The film is reconstructed at the face that the polarisation points towards, which can move a barrier by several tenths of an eV. It has doubts on the k-mesh.", "r²SCAN+rVV10": 0.05, "PBEsol": 0.02, "LDA": 0.05, "RPBE": -0.02}, {"member": "Si-ended CoSi₂(001)", "note": "Its cell has 26 Å², with an electrode strained by up to 5%.", "r²SCAN+rVV10": 0.55, "PBEsol": 0.5, "LDA": 0.5, "RPBE": 0.49}, {"member": "Ta-ended TaN(111)", "note": "Its cell has 79 Å², with an electrode strained by up to 3%. It has doubts on a distorted electrode.", "r²SCAN+rVV10": -0.26, "PBEsol": -0.19, "LDA": -0.16, "RPBE": -0.32}, {"member": "Ti-ended TiN(111)", "note": "Its cell has 79 Å², with an electrode strained by up to 1%. The film is reconstructed at the face that the polarisation points towards, which can move a barrier by several tenths of an eV. It has doubts on spin.", "r²SCAN+rVV10": -0.02, "PBEsol": 0.08, "LDA": 0.21, "RPBE": -0.14}, {"member": "W(110)", "note": "Its cell has 79 Å², with an electrode strained by up to 2%. It has doubts on the k-mesh.", "r²SCAN+rVV10": -0.13, "PBEsol": -0.12, "LDA": -0.13, "RPBE": -0.11}], "agreement": {"margin": 0.03, "all methods": {"on_each_member's_sign": {"agree": 7, "disagree": 1, "too_close_to_tell": 1}, "on_each_pair's_order": {"agree": 28, "disagree": 2, "too_close_to_tell": 6}}, "PBEsol against r²SCAN+rVV10": {"on_each_member's_sign": {"agree": 7, "disagree": 0, "too_close_to_tell": 2}, "on_each_pair's_order": {"agree": 31, "disagree": 1, "too_close_to_tell": 4}, "mean_difference": -0.00111, "mean_absolute_difference_as_percent_of_the_mean_size": 17.9, "mean_absolute_difference_in_changes_between_members_as_percent_of_their_mean_size": 18.7}, "LDA against r²SCAN+rVV10": {"on_each_member's_sign": {"agree": 8, "disagree": 0, "too_close_to_tell": 1}, "on_each_pair's_order": {"agree": 30, "disagree": 1, "too_close_to_tell": 5}, "mean_difference": 0.0278, "mean_absolute_difference_as_percent_of_the_mean_size": 21.2, "mean_absolute_difference_in_changes_between_members_as_percent_of_their_mean_size": 26.8}, "RPBE against r²SCAN+rVV10": {"on_each_member's_sign": {"agree": 7, "disagree": 0, "too_close_to_tell": 2}, "on_each_pair's_order": {"agree": 33, "disagree": 0, "too_close_to_tell": 3}, "mean_difference": -0.0622, "mean_absolute_difference_as_percent_of_the_mean_size": 25.0, "mean_absolute_difference_in_changes_between_members_as_percent_of_their_mean_size": 17.2}}}, {"quantity": "the energy of the change, with the film polarised upwards, in eV for each atom or OH added, removed or replaced, against the gases' molecules", "methods_and_checks": ["Each is a shorted, periodic stack at 0 K, relaxed in r²SCAN+rVV10 in VASP from one domain, with interfaces that the learned potential PET-MAD proposed. The other methods are single points on that structure. The electrodes are strained onto the film, by amounts and in cells that can differ between members. An alloy is one ordered arrangement. A stack with an electrode of pure Fe, Co or Ni has collinear spin, and any other has no spin, even if it's magnetic. These energies have no measured values to be checked against. Faces of nearly the same energy can have very different barriers, and the search can miss a lower one. Between HfO₂, Hf₀.₅Zr₀.₅O₂ and ZrO₂ on one electrode, beyond the usual shift between those films, 30% of the barriers differed by over 0.25 eV (14% of their mean), and the worst by 2.5 eV, which can reverse the change on switching. So such a difference may come from the face that was found, and not from the film or electrode."], "members": [{"member": "Mo(110)", "note": "Its cell has 79 Å², with an electrode strained by up to 3%. The film is reconstructed at the face that the polarisation points towards, which can move a barrier by several tenths of an eV.", "r²SCAN+rVV10": -0.75, "PBEsol": -0.77, "LDA": -0.91, "RPBE": -0.48}, {"member": "N-ended TiN(111)", "note": "Its cell has 79 Å², with an electrode strained by up to 1%. The film is reconstructed at both faces, which can move a barrier by several tenths of an eV. It has doubts on a distorted electrode.", "r²SCAN+rVV10": -0.49, "PBEsol": -0.72, "LDA": -0.93, "RPBE": -0.33}, {"member": "O-ended IrO₂(100)", "note": "Its cell has 79 Å², with an electrode strained by up to 5%. The film is reconstructed at both faces, which can move a barrier by several tenths of an eV. It has doubts on a distorted electrode.", "r²SCAN+rVV10": -0.58, "PBEsol": -0.57, "LDA": -0.73, "RPBE": -0.28}, {"member": "O-ended RuO₂(100)", "note": "Its cell has 79 Å², with an electrode strained by up to 4%. The film is reconstructed at both faces, which can move a barrier by several tenths of an eV. It has doubts on a distorted electrode and spin.", "r²SCAN+rVV10": -0.82, "PBEsol": -0.77, "LDA": -0.92, "RPBE": -0.51}, {"member": "RuAl(110)", "note": "Its cell has 79 Å², with an electrode strained by up to 3%. The film is reconstructed at the face that the polarisation points towards, which can move a barrier by several tenths of an eV. It has doubts on the k-mesh.", "r²SCAN+rVV10": -0.59, "PBEsol": -0.65, "LDA": -0.76, "RPBE": -0.41}, {"member": "Si-ended CoSi₂(001)", "note": "Its cell has 26 Å², with an electrode strained by up to 5%.", "r²SCAN+rVV10": 0.38, "PBEsol": 0.35, "LDA": 0.22, "RPBE": 0.57}, {"member": "Ta-ended TaN(111)", "note": "Its cell has 79 Å², with an electrode strained by up to 3%. It has doubts on a distorted electrode.", "r²SCAN+rVV10": -1.1, "PBEsol": -1.08, "LDA": -1.28, "RPBE": -0.77}, {"member": "Ti-ended TiN(111)", "note": "Its cell has 79 Å², with an electrode strained by up to 1%. The film is reconstructed at the face that the polarisation points towards, which can move a barrier by several tenths of an eV. It has doubts on spin.", "r²SCAN+rVV10": -0.65, "PBEsol": -0.56, "LDA": -0.54, "RPBE": -0.59}, {"member": "W(110)", "note": "Its cell has 79 Å², with an electrode strained by up to 2%. It has doubts on the k-mesh.", "r²SCAN+rVV10": -0.67, "PBEsol": -0.68, "LDA": -0.82, "RPBE": -0.39}], "agreement": {"margin": 0.05, "all methods": {"on_each_member's_sign": {"agree": 9, "disagree": 0}, "on_each_pair's_order": {"agree": 22, "disagree": 9, "too_close_to_tell": 5}}, "PBEsol against r²SCAN+rVV10": {"on_each_member's_sign": {"agree": 9, "disagree": 0}, "on_each_pair's_order": {"agree": 24, "disagree": 4, "too_close_to_tell": 8}, "mean_difference": -0.02, "mean_absolute_difference_as_percent_of_the_mean_size": 8.6, "mean_absolute_difference_in_changes_between_members_as_percent_of_their_mean_size": 23.7}, "LDA against r²SCAN+rVV10": {"on_each_member's_sign": {"agree": 9, "disagree": 0}, "on_each_pair's_order": {"agree": 25, "disagree": 6, "too_close_to_tell": 5}, "mean_difference": -0.156, "mean_absolute_difference_as_percent_of_the_mean_size": 26.9, "mean_absolute_difference_in_changes_between_members_as_percent_of_their_mean_size": 34.0}, "RPBE against r²SCAN+rVV10": {"on_each_member's_sign": {"agree": 9, "disagree": 0}, "on_each_pair's_order": {"agree": 29, "disagree": 2, "too_close_to_tell": 5}, "mean_difference": 0.231, "mean_absolute_difference_as_percent_of_the_mean_size": 34.5, "mean_absolute_difference_in_changes_between_members_as_percent_of_their_mean_size": 25.4}}}, {"quantity": "the energy of the change, with the film polarised downwards, in eV for each atom or OH added, removed or replaced, against the gases' molecules", "methods_and_checks": ["Each is a shorted, periodic stack at 0 K, relaxed in r²SCAN+rVV10 in VASP from one domain, with interfaces that the learned potential PET-MAD proposed. The other methods are single points on that structure. The electrodes are strained onto the film, by amounts and in cells that can differ between members. An alloy is one ordered arrangement. A stack with an electrode of pure Fe, Co or Ni has collinear spin, and any other has no spin, even if it's magnetic. These energies have no measured values to be checked against. Faces of nearly the same energy can have very different barriers, and the search can miss a lower one. Between HfO₂, Hf₀.₅Zr₀.₅O₂ and ZrO₂ on one electrode, beyond the usual shift between those films, 30% of the barriers differed by over 0.25 eV (14% of their mean), and the worst by 2.5 eV, which can reverse the change on switching. So such a difference may come from the face that was found, and not from the film or electrode."], "members": [{"member": "Mo(110)", "note": "Its cell has 79 Å², with an electrode strained by up to 3%. The film is reconstructed at the face that the polarisation points towards, which can move a barrier by several tenths of an eV.", "r²SCAN+rVV10": -0.42, "PBEsol": -0.48, "LDA": -0.65, "RPBE": -0.15}, {"member": "N-ended TiN(111)", "note": "Its cell has 79 Å², with an electrode strained by up to 1%. The film is reconstructed at both faces, which can move a barrier by several tenths of an eV. It has doubts on a distorted electrode.", "r²SCAN+rVV10": -1.17, "PBEsol": -1.32, "LDA": -1.5, "RPBE": -0.97}, {"member": "O-ended IrO₂(100)", "note": "Its cell has 79 Å², with an electrode strained by up to 5%. The film is reconstructed at both faces, which can move a barrier by several tenths of an eV. It has doubts on a distorted electrode.", "r²SCAN+rVV10": -1.27, "PBEsol": -1.16, "LDA": -1.41, "RPBE": -0.73}, {"member": "O-ended RuO₂(100)", "note": "Its cell has 79 Å², with an electrode strained by up to 4%. The film is reconstructed at both faces, which can move a barrier by several tenths of an eV. It has doubts on a distorted electrode and spin.", "r²SCAN+rVV10": -1.39, "PBEsol": -1.31, "LDA": -1.51, "RPBE": -0.96}, {"member": "RuAl(110)", "note": "Its cell has 79 Å², with an electrode strained by up to 3%. The film is reconstructed at the face that the polarisation points towards, which can move a barrier by several tenths of an eV. It has doubts on the k-mesh.", "r²SCAN+rVV10": -0.67, "PBEsol": -0.69, "LDA": -0.84, "RPBE": -0.37}, {"member": "Si-ended CoSi₂(001)", "note": "Its cell has 26 Å², with an electrode strained by up to 5%.", "r²SCAN+rVV10": -0.53, "PBEsol": -0.48, "LDA": -0.6, "RPBE": -0.24}, {"member": "Ta-ended TaN(111)", "note": "Its cell has 79 Å², with an electrode strained by up to 3%. It has doubts on a distorted electrode.", "r²SCAN+rVV10": -0.67, "PBEsol": -0.76, "LDA": -1.01, "RPBE": -0.24}, {"member": "Ti-ended TiN(111)", "note": "Its cell has 79 Å², with an electrode strained by up to 1%. The film is reconstructed at the face that the polarisation points towards, which can move a barrier by several tenths of an eV. It has doubts on spin.", "r²SCAN+rVV10": -0.61, "PBEsol": -0.68, "LDA": -0.88, "RPBE": -0.36}, {"member": "W(110)", "note": "Its cell has 79 Å², with an electrode strained by up to 2%. It has doubts on the k-mesh.", "r²SCAN+rVV10": -0.46, "PBEsol": -0.48, "LDA": -0.61, "RPBE": -0.2}], "agreement": {"margin": 0.05, "all methods": {"on_each_member's_sign": {"agree": 9, "disagree": 0}, "on_each_pair's_order": {"agree": 26, "disagree": 3, "too_close_to_tell": 7}}, "PBEsol against r²SCAN+rVV10": {"on_each_member's_sign": {"agree": 9, "disagree": 0}, "on_each_pair's_order": {"agree": 29, "disagree": 1, "too_close_to_tell": 6}, "mean_difference": -0.0189, "mean_absolute_difference_as_percent_of_the_mean_size": 9.0, "mean_absolute_difference_in_changes_between_members_as_percent_of_their_mean_size": 23.9}, "LDA against r²SCAN+rVV10": {"on_each_member's_sign": {"agree": 9, "disagree": 0}, "on_each_pair's_order": {"agree": 29, "disagree": 1, "too_close_to_tell": 6}, "mean_difference": -0.202, "mean_absolute_difference_as_percent_of_the_mean_size": 25.3, "mean_absolute_difference_in_changes_between_members_as_percent_of_their_mean_size": 26.8}, "RPBE against r²SCAN+rVV10": {"on_each_member's_sign": {"agree": 9, "disagree": 0}, "on_each_pair's_order": {"agree": 27, "disagree": 2, "too_close_to_tell": 7}, "mean_difference": 0.33, "mean_absolute_difference_as_percent_of_the_mean_size": 41.3, "mean_absolute_difference_in_changes_between_members_as_percent_of_their_mean_size": 29.7}}}]}